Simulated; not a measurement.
{"formula": "V2Pd9Te", "space_group": "P4/mmm", "property": "magnetic ground state among collinear orders", "method": {"name": "r²SCAN", "program": "dft", "known_error": "On metals of V to Ni other than oxides and halides in our tests, it told rightly whether a magnet has a net moment or is an antiferromagnet in 82 of 96, made strong magnets' net moments 14% too large on average, and gave moments to 13 of 22 that have no magnetic order. Its competing phases and elements may have used any of our builds. Put on one zero, their energies agreed within 0.13 meV per atom in nine of ten, but about one magnetic run in fifty ended in another state."}, "notes": ["The moments are spins alone, and a site's is that within a sphere whose radius is about 0.4 of its atom's shortest bond.", "A label such as Pd1 counts that element's sites, in the structure's order.", "The values with spin–orbit coupling rest on a further run, with no atom moved and the spins started along c. All the others leave it out.", "Plain r²SCAN's moments in the antiferromagnetic metals that we tested were about right where the measured ones are large, but 1 to 2 μB too high where those are about 2 μB or less. Plain r²SCAN also gives moments, small or large, to many metals that have no magnetic order."], "caution": "Some of these results are doubtful; see the notes after them.", "structure": {"cell": {"a": 3.917, "c": 11.983}, "sites": [["V", "2g", 0, 0, 0.3366], ["Pd", "1c", 0.5, 0.5, 0], ["Pd", "2e", 0, 0.5, 0.5], ["Pd", "2h", 0.5, 0.5, 0.3407], ["Pd", "4i", 0, 0.5, 0.182], ["Te", "1a", 0, 0, 0]], "relaxed_in": "r²SCAN", "starting_structure": "a calculated one from the Alexandria database"}, "values": {"magnetic_order": "antiferromagnetic", "kind_of_order_is_decided_in_this_method": true, "net_moment_μB_per_formula_unit": 0.0, "site_moments_μB": {"V": [1.67, -1.67], "Pd1": [0.09, -0.09], "Pd3": [0.06, -0.06], "Te": [0.05, -0.05]}, "with_spin_orbit": {"sizes_of_spin_moments_μB": {"V": 1.67}}, "without_it_on_the_same_k_points": {"sizes_of_spin_moments_μB": {"V": 1.67}}, "list_of_orders": [{"order": "the ground state's order (spins opposed in 1/5 of the V–V pairs at 3.92 Å and none at 8.06 Å)", "energy_meV_per_magnetic_atom": -35}, {"order": "spins opposed in all of the V–V pairs at 3.92 Å and none at 8.06 Å", "energy_meV_per_magnetic_atom": -32}, {"order": "spins opposed in all of the V–V pairs at 3.92 Å and all at 8.06 Å", "energy_meV_per_magnetic_atom": -31}, {"order": "spins opposed in 1/5 of the V–V pairs at 3.92 Å and all at 8.06 Å", "energy_meV_per_magnetic_atom": -28}, {"order": "parallel spins", "energy_meV_per_magnetic_atom": 0}]}, "ground_state": {"method": "r²SCAN", "program": "dft", "energy_above_hull_meV_per_atom": 35}, "notes_on_the_results": {"notes": ["By their coarse meshes of k-points, the list's energies can be several meV off.", "Spins are opposed in 1/5 of the V–V pairs at 3.92 Å and in half at 5.54 Å. The spins form (001) layers 3.9 to 8.1 Å apart, two up and two down.", "This is the lowest state found from 13 collinear starts. The list's distances and energies, per V, are from rougher runs with fewer k-points, on the structure relaxed from parallel spins. With the two compared states relaxed and with the full k-points, this state lies 35 meV per V below parallel spins. The list leaves out further states, from −21 up."]}}